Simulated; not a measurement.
{"formula": "Sc6MgRh5", "space_group": "Immm", "property": "Bader charges", "method": {"name": "r²SCAN, with Bader's analysis of the density", "program": "our DFT code", "known_error": "In our tests on over 100 crystals, our DFT code's and VASP's mean charges of an element differed by 0.01 e in the median, and by about 0.3 e at most, in perchlorates, where our DFT code's match a calculation with all the electrons."}, "notes": ["Sites are numbered by element in the order of the structure's list, and are given only where an element's atoms differ by 0.05 e or more.", "A Bader charge is not an oxidation state: in a salt it's usually smaller, and in an alloy it also counts how the atoms share the space.", "Our own script averages the atoms' charges, and gives any maximum of the density on a bond between two like atoms of a non-metal or metalloid to those atoms.", "Electrons between the atoms, as in an electride, count as an atom's unless the density has a maximum there."], "values": {"mean_charges_e": {"Sc": 1.51, "Mg": 1.35, "Rh": -2.08}, "charges_of_unlike_sites_e": {"Sc1": 1.47, "Sc2": 1.53, "Rh1": -2.46, "Rh2": -2.34, "Rh3": -1.63}, "mean_basin_volumes_Å3": {"Sc": 10.8, "Mg": 7.0, "Rh": 27.0}}, "structure": {"cell": {"a": 4.588, "b": 6.522, "c": 13.835}, "sites": [["Sc", "4g", 0, 0.2644, 0], ["Sc", "8l", 0, 0.2434, 0.328], ["Mg", "2b", 0, 0.5, 0.5], ["Rh", "2c", 0.5, 0.5, 0], ["Rh", "4i", 0, 0, 0.1625], ["Rh", "4j", 0.5, 0, 0.3325]], "relaxed_in": "r²SCAN", "starting_structure": "a calculated one from the Alexandria database"}, "ground_state": {"method": "r²SCAN", "program": "our DFT code", "energy_above_hull_meV_per_atom": 29, "magnetic_order": "none"}, "run_times": {"this_property": ["Our DFT code, r²SCAN single point with Bader charges (12 atoms, 480 k-points): 14 s on 16 vCPUs (AMD EPYC)."]}}